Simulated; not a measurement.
{"formula": "Sr2PdO3", "space_group": "Immm", "property": "band gap under pressure", "method": {"name": "r²SCAN, from cells of slightly less and more volume with the shape and atoms relaxed, at 0 K", "program": "dft", "known_error": "In our tests of r²SCAN on nine mostly stiff crystals without moments, the gap's dE/d ln V was on average 1.0 eV from the measured one and its dE/dP 7 meV per GPa, though a soft crystal's error per GPa can be many times that."}, "caution": "Some of these results are doubtful; see the notes after them.", "values": {"gap_slope_with_pressure_meV_per_GPa": 5.3, "gap_slope_with_log_volume_eV": -0.55, "least_direct_gap_slope_with_log_volume_eV": -1.61, "hydrostatic_bulk_modulus_GPa": 105}, "structure": {"cell": {"a": 3.534, "b": 4, "c": 12.796}, "sites": [["Sr", "4i", 0, 0, 0.353], ["Pd", "2a", 0, 0, 0], ["O", "2d", 0.5, 0, 0.5], ["O", "4i", 0, 0, 0.1602]], "relaxed_in": "r²SCAN", "starting_structure": "a measured one from the Crystallography Open Database"}, "ground_state": {"method": "r²SCAN", "program": "dft", "energy_above_hull_meV_per_atom": 0, "band_gap_eV": 0.58, "magnetic_order": "none"}, "notes_on_the_results": {"notes": ["With 2% less and more volume (steps of 0.02 in ln V), and the shape and atoms relaxed, the pressure changes by +2.18 and −2.00 GPa, which is a bulk modulus of 105 GPa. Each 1% of volume changes a by 0.54%, b by 0.22% and c by 0.23%.", "The r²SCAN gap changes by +11 meV when squeezed and by −11 meV when stretched, so dE/d ln V is −0.55 eV and dE/dP is 5.3 meV per GPa.", "The least direct gap changes by +32 meV when squeezed and by −32 meV when stretched, so its dE/d ln V is −1.61 eV and its dE/dP is 15.4 meV per GPa.", "A slope of under 1 eV in the volume is within the method's error, so even its sign is unsure.", "The remaining notes are on the crystal's structure and ground state.", "In our tests on compounds of Rh, Ir, Pd, Pt or Au with oxygen or a halogen, so narrow a gap in r²SCAN was typically 45 to 65% narrower than HSE06's, which may itself be too wide."]}, "run_times": {"this_property": ["r²SCAN relaxation in a fixed cell, 6 runs (6 atoms, 405 k-points): from 8 s (1 step) to 27 s (4 steps) on 4 vCPUs (AMD EPYC), summing to 1.7 min.", "r²SCAN single point with band energies, 3 runs (6 atoms, bands at 63 k-points): from 4 s to 5 s (both of those: 243 k-points) on 4 vCPUs (AMD EPYC), summing to 13 s.", "Together these used 7.6 vCPU-minutes."]}}